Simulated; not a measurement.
{"formula": "InAsS3", "space_group": "Cmc2_1", "property": "point defect", "of": {"defect": "As vacancy"}, "method": {"name": "r²SCAN+rVV10 supercell at one k-point, searched from several starting structures in PBEsol, corrected for its size, and set against HSE06's band edges", "program": "VASP 6.6.1, with our DFT code for the band edges and the permittivity, and pydefect 0.10.1 for the correction"}, "notes": ["Charges from +3 to −3 were calculated, in a supercell of 50 atoms whose images lie 9.7 Å apart. There, at one mean-value k-point, away from Γ, VASP relaxed 42 defect structures with PBEsol, and then, with r²SCAN+rVV10, the best at each charge that the defect held. A relaxation stops, often at its first step in the second functional, once it is predicted to gain under 4 meV more in the first or 8 meV in the second, and that gain is counted. One that runs out of steps may have up to 50 meV left. The size correction (after Kumagai and Oba) uses a static permittivity of 8 to 96 by axis.", "At a charge of −1 or above, the vacancy's holes can bond the anions around it in many ways. So further starting structures brought those anions together, or moved one towards the empty site. The most promising new structures, if any, were also relaxed in r²SCAN+rVV10, and count where it finds them clearly lower. A still lower one isn't ruled out.", "Only the nearest neighbours are listed, so longer bonds may be left out.", "The remaining notes are on the crystal's structure and ground state.", "The gap in r²SCAN+rVV10 is typically 20 to 30% too narrow, by our tests."], "caution": "Some of these results are doubtful; see the notes after them.", "values": {"host_band_gap_eV": 1.5, "stable_charges": [1, -3], "further_charges_may_be_stable": true, "transition_levels": [{"charges": "+1/-3", "above_valence_band_eV": 0.51, "below_conduction_band_eV": 0.99}], "formation_energy_with_fermi_level_at_valence_band_top_eV": {"+1": 0.65, "-1": 1.7, "-3": 2.66}, "formation_energy_with_fermi_level_in_mid_gap_eV": 0.42, "growth_for_these_energies": {"favours_the_defect": "most", "chemical_potentials_from_elements_at_0_K_eV": {"As": -0.43}, "in_equilibrium_with": ["the phases into which the crystal would decompose, in its place", "elemental S", "solid As₂S₃ from the Materials Project"]}, "opposite_growth": {"chemical_potentials_from_elements_at_0_K_eV": {"As": -0.12}, "in_equilibrium_with": ["the phases into which the crystal would decompose, in its place", "solid As₂S₃ from the Materials Project", "solid As₄S₄ from the Materials Project"], "adds_to_formation_energy_eV": 0.31}}, "structure": {"cell": {"a": 3.692, "b": 18.704, "c": 6.313}, "sites": [["In", "4a", 0, 0.164, 0], ["As", "4a", 0, 0.3546, 0.001], ["S", "4a", 0, 0.0803, 0.3419], ["S", "4a", 0, 0.2505, 0.6501], ["S", "4a", 0, 0.4137, 0.3225]], "relaxed_in": "r²SCAN+rVV10", "starting_structure": "a calculated one from the Alexandria database"}, "ground_state": {"method": "r²SCAN+rVV10", "program": "our DFT code", "energy_above_hull_meV_per_atom": 40, "magnetic_order": "none"}, "notes_on_the_results": {"notes": ["Aligned by the mean electrostatic potential, HSE06's valence-band top lies 0.21 eV below r²SCAN+rVV10's, and its conduction-band bottom 0.17 eV above r²SCAN+rVV10's, whose gap is 1.12 eV with the supercell's settings. Unless it is said below, a deep level stays put while those edges move, so its depth changes by that edge's shift.", "The level (+1/−3) is where those two charges cross, but the charge 0 may be stable between them, since its hole might trap itself in so polar a crystal, and no distortion that would trap it was calculated. The charge of +1 may not be stable at all, since the state at a charge of 0 may lie lower.", "At a charge of −3, its 3 nearest S (at first 2.31 to 2.43 Å away) move by up to 0.3 Å outwards. At a charge of +1, one S atom nearby moves 2.3 Å, into the empty site, and then has 2 S at 2.08 Å.", "At a charge of −1 it or the atoms near it can rearrange, but the best such structure that was found misses being stable by 0.05 eV where it comes nearest: one S atom nearby moves 1.8 Å towards the site, and then has 1 S at 2.05 Å and 1 As at 2.26 Å.", "These energies put the crystal 40 meV per atom above its competing phases of other formulas, so it is taken as level with them, which narrows the chemical potentials' range or fixes them.", "The following capture's numbers are only for information, and aren't settled, since one of its two states is never stable. At a charge of −2 the defect can capture an electron from the conduction-band bottom, which frees 1.16 eV. The atoms then move, by 2.2 amu^½ Å in mass-weighted distance, and give 0.34 eV to phonons, so the emission peaks at 0.81 eV. Of that relaxation, 0.16 eV is the correction for the cell's size, mostly for the ions' polarisation beyond it. The motion and its forces are only those within the cell. By the forces that set off that motion, the phonons' mean energy is 30 meV, and so the Huang–Rhys factor is 11. That makes the band 0.24 eV wide at half its height in the cold, and 0.33 eV at 300 K. The two states' parabolas cross 0.48 eV up, which is the classical barrier to capture without light. Any error in HSE06's gap passes into these energies. This capture is at the level (−2/−3), 0.34 eV above the valence-band top and 1.16 eV below the conduction-band bottom. That isn't among the levels above, since the state at a charge of −2 misses being stable by 0.16 eV where it comes nearest. In that state the hole traps itself. 69% of its orbital is on one S. The S's 2 bonds to In, of 2.43 Å, lengthen by 0.11 Å.", "These further numbers aren't settled. A state at a charge of +3 isn't counted, since this method can't put a further, loosely held hole on the same footing as the trapped first one. If it is counted, then by r²SCAN+rVV10's own states, at +3, +2, +1, 0, −1, −2 and −3, without the trapped one, (0/−1) lies 0.08 eV inside the valence band, (+3/+1) lies 0.09 eV above the valence-band top and (+1/−3) lies 0.50 eV above the valence-band top.", "With the Fermi level at the conduction-band bottom, In on As's site and a distant vacancy of In together cost 1.4 eV less, so there this vacancy may turn into such a pair.", "With the Fermi level at the valence-band top, the formation energy is 2.32 eV at a charge of −2. By these runs that charge is never stable.", "With the Fermi level less than 0.61 eV below the conduction-band bottom its energy is below zero, so it would form until it had pushed the Fermi level back."], "on_the_method": {"known_error": "This sort of defect wasn't checked systematically, but donors' levels deeper than 0.1 eV were 0.4 eV from measured ones on average, and anion vacancies' 0.6 eV; formation energies were 0.5 eV off for Schottky and Frenkel pairs, nearly all in halides, and a like calculation of neutral oxygen vacancies was 0.8 eV off."}}, "run_times": {"this_property": ["Our DFT code, r²SCAN single point, 2 runs (10 atoms): 10 s (40 k-points) and 15 s (200 k-points) on 4 vCPUs (AMD EPYC).", "Our DFT code, r²SCAN single point with band energies, 3 runs (10 atoms, 40 k-points): from 10 s (bands at 8 k-points) to 21 s (bands at 63 k-points) on 4 vCPUs (AMD EPYC), summing to 45 s.", "Our DFT code, HSE06 single point with band energies (10 atoms, 100 k-points, bands at 2 k-points): 2.2 min on 16 vCPUs (Intel Xeon).", "Our DFT code, r²SCAN single point with band energies (10 atoms, 135 k-points, bands at 4 k-points): 17 s on 4 vCPUs (Intel Xeon).", "Our DFT code, r²SCAN DFPT Γ-point phonons, permittivity and Born charges with their ground state (10 atoms, 60 k-points, 240-point k-mesh for the density and further k-points of its own for the field's response): 67 s on 16 vCPUs (Intel Xeon).", "pydefect, finite-size charge corrections, 52 runs: 2 to 8 s each on 4 vCPUs, summing to 2.5 min.", "Its runs, timed or not, include those on the perfect crystal, and any on an element, but not those behind its hull of competing phases."]}}